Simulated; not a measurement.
{"material": "P6₃/mmc NiAs(10-11) on P4/mmm MnPd(110)", "family": "joints between two conductors", "design": {"substrate": "MnPd", "film": "NiAs", "fit": 1}, "method": "One abrupt interface between two stoichiometric slabs in vacuum, at 0 K, with the film strained to the substrate. Indices are on the axes of each space group's standard setting. Each crystal was relaxed beforehand in r²SCAN+rVV10 in VASP. The learned potential PET-MAD ranked its faces and endings, and with D3 chose the arrangement, and but for magnetic metals and some other magnets set the film's thinning and inner displacements and each slab's far face, which DFT holds as they are. r²SCAN+rVV10 in our DFT code (PAW, 480 eV, dipole correction) relaxed up to 6 Å on each side of the interface, and the same atoms of each slab alone, for up to three pairs of endings. The values are those of the pair with the highest work of separation less the cost of its two cuts, which is the potential's less what the bare slabs gain in DFT.", "check_against_measurements": {"summary": "The works were compared with published values for 30 pairs. The 6 pairs of solid elements, whose values rest on estimated surface energies, were 0.27 J/m² off (root mean square), but the 24 of a metal on a carbide, nitride or boride, mostly measured as liquid drops and then raised by 28% (the median by which the solid metals' calculated surface energies exceed their liquids' measured surface tensions), were 1.3 J/m² too high on average, and their differences hardly beat predicting none (1.15 against 1.26 J/m²). The work functions of 41 faces, nearly all of elements, were 0.31 eV off, and 0.11 eV too low on average. Works between other compounds, and the distance, are unchecked. About a fifth of the library was added after this comparison: most of its magnets, ordered alloys and semimetals, every crystal of over 24 atoms, and those with Pr, Nd or a noble gas.", "properties": {"work of separation": {"bar": "missed, with an error in a change of 1.18 J/m², against a bar of 0.45 and 1.44 for predicting no change", "least_change_taken_as_resolved": "1.45 J/m²"}, "contact potential": {"bar": "missed, with an error in a change of 0.41 eV, against a bar of 0.30 and 0.82 for predicting no change", "least_change_taken_as_resolved": "0.45 eV"}}}, "warnings": ["r²SCAN often makes a magnetic metal's moments too large, as it may MnPd's.", "Nothing tests how far the two crystals would react in time, or whether this interface could be grown. Other faces, endings or oxygen contents can give very different values."], "substrate": {"formula": "MnPd", "space_group": "P4/mmm", "lattice_lengths_A": [2.842, 2.842, 3.6], "face": "(110)", "cells_in_the_ending": 1, "outer_planes_before_relaxing": "MnPd, MnPd at 2.0 Å", "on_the_relaxed_bare_face": "each element's outermost atom lies at a depth of 0.0 Å for Mn and 0.1 Å for Pd", "bare_work_function_eV": 4.21}, "film": {"formula": "NiAs", "space_group": "P6_3/mmc", "lattice_lengths_A": [3.593, 3.593, 4.999], "face": "(10-11)", "cells_in_the_ending": 1, "outer_planes_before_relaxing": "Ni, NiAs at 1.2 Å, As at 1.5 Å, Ni at 2.6 Å", "on_the_relaxed_bare_face": "each element's outermost atom lies at a depth of 0.0 Å for Ni and 0.3 Å for As", "note": "The lattice lengths are the unstrained crystal's, and the bare levels the strained film's.", "bare_work_function_eV": 4.77}, "fit": "2 cells of NiAs(10-11) on 3 of MnPd(110), with [1-210] along [001], in 43.4 Å² and 76 atoms; the film is strained by +2.4% and +0.2% in the plane and −0.9% along its normal", "values": {"work_of_separation_J_per_m2": 2.86, "shortest_distance_across_A": 2.47, "contact_potential_eV": 0.56}, "standard_errors": {}, "definitions": {"work_of_separation_J_per_m2": "The energy to part the interface into two relaxed slabs, with the film still strained.", "shortest_distance_across_A": "The shortest distance between an atom of the substrate and one of the film.", "contact_potential_eV": "The film's work function less the substrate's, on the bare faces that join."}, "search": ["the learned potential PET-MAD, with D3's dispersion, relaxed 32 placings of 2 pairs of endings, and has a work of separation of 3.58 J/m² for this one", "MnPd ends, before relaxing and in one cell of its face, in MnPd, MnPd at 2.0 Å", "NiAs ends, before relaxing and in one cell of its face, in Ni, NiAs at 1.2 Å, As at 1.5 Å, Ni at 2.6 Å", "MnPd's (110) is (100) on the fcc-like axes that are often used for it", "the potential has no spin, and was given V in place of Mn", "in the search, magnetic MnPd kept its bulk's structure throughout"], "other_endings": ["in the same DFT with NiAs ending in NiAs, As at 0.4 Å, Ni at 1.5 Å, NiAs at 2.8 Å, which ranks 0.22 J/m² behind: contact potential +0.87 eV and work of separation 2.64 J/m², with a bare work function of 5.07 eV for NiAs and As–Pd nearest across (its joined cell's furthest atom, of Mn, moved 0.19 Å)"], "bonding": "shortest distance across 2.47 Å (As–Pd, the film's atom first); contacts within 1.17 times their covalent radii and 0.7 Å of both atoms' shortest: As–Pd 2.3 per nm² at 2.47 Å, As–Mn 4.6 per nm² at 2.51–3.00 Å, Ni–Mn 11.5 per nm² at 2.52–2.67 Å, Ni–Pd 11.5 per nm² at 2.58–2.76 Å", "magnetism": ["bulk MnPd is antiferromagnetic, with 4.1 µB on Mn, which came lowest from 6 collinear starts in VASP's r²SCAN before it was relaxed, by 89 meV for each magnetic atom; longer and non-collinear orders weren't tried, and the real crystal's may differ", "in our DFT code's spheres, which differ from VASP's, its magnetic atoms nearest the interface have 4.0 to 4.2 µB on Mn, against 4.3 µB on Mn at the bare face; inside the slab they have 4.1 µB on Mn", "MnPd's cells are counted as magnetic ones, and its slab's moments needn't cancel", "with spins started as in the bulk, the joined cell has −0.8 µB, and its parts 0.0"], "moments_of_the_structures_atoms_bohr_magnetons": [-0.07, -4.31, 4.11, -0.02, -0.0, -4.09, 4.09, 0.0, 0.02, -4.09, 3.97, 0.06, -0.07, -4.31, 4.11, -0.02, -0.0, -4.09, 4.09, -0.02, 0.0, -4.05, 4.01, 0.04, -0.07, -4.31, 4.11, -0.02, -0.0, -4.1, 4.08, -0.01, -0.0, -4.03, 4.19, 0.06, -0.0, 0.0, -0.0, -0.02, 0.0, 0.01, -0.0, -0.01, -0.0, -0.04, 0.0, 0.01, -0.0, 0.01, -0.01, 0.04, 0.0, -0.03, -0.0, 0.17, -0.0, -0.01, 0.0, 0.0, -0.0, -0.01, 0.0, 0.01, 0.0, -0.02, -0.0, 0.01, 0.0, -0.01, -0.0, -0.03, -0.0, 0.03, -0.02, 0.07], "structure": {"cell_A": [[3.6, 0.0, 0.0], [0.0, 12.056, 0.0], [0.0, 0.0, 38.4]], "symbols": "Pd Mn Mn Pd Pd Mn Mn Pd Pd Mn Mn Pd Pd Mn Mn Pd Pd Mn Mn Pd Pd Mn Mn Pd Pd Mn Mn Pd Pd Mn Mn Pd Pd Mn Mn Pd As Ni As Ni As Ni As Ni As Ni As Ni As Ni As Ni As Ni As Ni As Ni As Ni As Ni As Ni As Ni As Ni As Ni As Ni As Ni As Ni", "substrate_atoms": 36, "positions_from_the_learned_potential_A": [[1.8, 0.0, 7.52], [0.0, 2.01, 7.52], [0.0, 0.0, 9.53], [1.8, 2.01, 9.53], [1.8, 0.0, 11.54], [0.0, 2.01, 11.54], [0.0, 0.0, 13.55], [1.8, 2.01, 13.55], [1.8, 0.0, 15.56], [0.0, 2.01, 15.56], [0.0, 0.0, 17.57], [1.8, 2.01, 17.57], [1.8, 4.02, 7.52], [0.0, 6.03, 7.52], [0.0, 4.02, 9.53], [1.8, 6.03, 9.53], [1.8, 4.02, 11.54], [0.0, 6.03, 11.54], [0.0, 4.02, 13.55], [1.8, 6.03, 13.55], [1.8, 4.02, 15.56], [0.0, 6.03, 15.56], [0.0, 4.02, 17.57], [1.8, 6.03, 17.57], [1.8, 8.04, 7.52], [0.0, 10.05, 7.52], [0.0, 8.04, 9.53], [1.8, 10.05, 9.53], [1.8, 8.04, 11.54], [0.0, 10.05, 11.54], [0.0, 8.04, 13.55], [1.8, 10.05, 13.55], [1.8, 8.04, 15.56], [0.0, 10.05, 15.56], [0.0, 8.04, 17.57], [1.8, 10.05, 17.57], [1.8, 3.88, 30.88], [1.8, 8.37, 30.42], [0.0, 6.89, 30.48], [0.01, 4.66, 29.4], [1.81, 8.55, 28.17], [0.01, 6.88, 28.06], [1.81, 5.19, 27.9], [0.01, 9.03, 26.68], [0.01, 6.84, 25.66], [1.81, 5.19, 25.44], [1.81, 9.57, 25.23], [1.81, 7.34, 24.16], [1.81, 5.15, 23.04], [1.8, 9.51, 22.86], [0.01, 7.83, 22.68], [0.01, 5.65, 21.5], [1.8, 9.44, 20.48], [0.0, 7.86, 20.3], [1.8, 6.39, 19.94], [0.0, 10.11, 19.27], [0.0, 9.9, 30.88], [0.0, 2.35, 30.42], [1.8, 0.86, 30.48], [1.81, 10.69, 29.4], [0.01, 2.52, 28.17], [1.81, 0.85, 28.06], [0.01, 11.21, 27.9], [1.81, 3.01, 26.68], [1.81, 0.81, 25.66], [0.01, 11.22, 25.44], [0.01, 3.55, 25.23], [0.01, 1.31, 24.14], [0.01, 11.16, 23.05], [0.01, 3.5, 22.86], [1.81, 1.83, 22.65], [1.81, 11.68, 21.54], [0.0, 3.4, 20.47], [1.8, 1.83, 20.29], [0.01, 0.32, 19.97], [1.8, 4.13, 19.22]], "relaxed_positions_A": [[1.8, 0.0, 7.52], [0.0, 2.01, 7.52], [0.0, 0.0, 9.53], [1.8, 2.01, 9.53], [1.8, 0.0, 11.54], [0.0, 2.01, 11.54], [0.0, 0.0, 13.56], [1.8, 2.01, 13.54], [1.8, 0.02, 15.54], [0.0, 2.01, 15.61], [0.0, -0.01, 17.54], [1.8, 2.03, 17.62], [1.8, 4.02, 7.52], [0.0, 6.03, 7.52], [0.0, 4.02, 9.53], [1.8, 6.03, 9.53], [1.8, 4.02, 11.54], [0.0, 6.03, 11.54], [0.0, 4.01, 13.56], [1.8, 6.02, 13.53], [1.8, 4.0, 15.54], [0.0, 6.04, 15.54], [0.0, 4.0, 17.58], [1.8, 6.02, 17.46], [1.8, 8.04, 7.52], [0.0, 10.05, 7.52], [0.0, 8.04, 9.53], [1.8, 10.05, 9.53], [1.8, 8.04, 11.54], [0.0, 10.05, 11.54], [0.0, 8.04, 13.56], [1.8, 10.05, 13.54], [1.8, 8.03, 15.55], [0.0, 10.04, 15.55], [0.0, 8.03, 17.74], [1.8, 10.04, 17.46], [1.8, 3.83, 30.95], [1.8, 8.33, 30.5], [-0.0, 6.84, 30.56], [0.0, 4.61, 29.48], [1.81, 8.5, 28.25], [0.01, 6.83, 28.14], [1.8, 5.14, 27.98], [0.01, 8.99, 26.76], [0.01, 6.79, 25.74], [1.81, 5.14, 25.52], [1.81, 9.53, 25.3], [1.8, 7.32, 24.23], [1.81, 5.16, 23.05], [1.8, 9.51, 22.92], [0.0, 7.81, 22.74], [0.01, 5.61, 21.45], [1.8, 9.48, 20.5], [0.0, 7.89, 20.41], [1.8, 6.44, 19.89], [0.0, 10.14, 19.31], [-0.0, 9.86, 30.95], [-0.0, 2.3, 30.5], [1.8, 0.81, 30.56], [1.8, 10.64, 29.48], [0.01, 2.48, 28.25], [1.81, 0.81, 28.14], [0.0, 11.17, 27.98], [1.81, 2.96, 26.76], [1.81, 0.76, 25.74], [0.01, 11.17, 25.52], [0.01, 3.5, 25.3], [0.01, 1.29, 24.21], [0.0, 11.15, 23.1], [0.01, 3.51, 22.93], [1.8, 1.84, 22.71], [1.8, 11.69, 21.59], [0.0, 3.39, 20.51], [1.8, 1.83, 20.34], [0.0, 0.32, 20.03], [1.8, 4.19, 19.34]], "largest_force_eV_per_A": 0.025}, "run_times": ["structure search with the learned potential PET-MAD and D3 (76 atoms): 147 s on 16 vCPUs (AMD EPYC).", "r²SCAN+rVV10 relaxation of a slab in our DFT code, 5 runs (36 to 76 atoms): 71 to 1,852 s each on 16 vCPUs (AMD EPYC, Intel Xeon).", "r²SCAN+rVV10 single point of a slab in our DFT code, 2 runs (76 atoms): 334 to 551 s each on 60 vCPUs (AMD EPYC).", "r²SCAN+rVV10 single point of a slab in our DFT code, 3 runs (36 to 40 atoms): 72 to 85 s each on 16 vCPUs (AMD EPYC, Intel Xeon)."]}